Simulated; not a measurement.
{"material": "amorphous Hf₆₇Al₁₈La₁₅ oxide", "nominal_atomic_percent": {"Al": 6.35, "Hf": 23.63, "La": 5.29, "O": 64.73}, "how_its_cells_were_made": "The learned potential PET-MAD-S 1.6 cooled 6 melts of about 102 atoms (starting temperature 4200 to 4500 K) at 92 to 99 K/ps, with its pressure corrected to DFT's, to 45% of their starting temperature, and then to 300 K in a few ps. VASP, in r²SCAN+rVV10 without spin, then relaxed each glass's atoms and volume at 0 K. Springs kept the hot anions from pairing. So fast a quench leaves more disorder than a real glass has, and the composition may really crystallise or unmix.", "cell": "Number 2 of 6. One cell's values scatter about the glass's.", "atoms_in_the_cell": {"Al": 6, "Hf": 24, "La": 6, "O": 66}, "structure": {"method": "A learned potential's quench, last relaxed in r²SCAN+rVV10 by our DFT code.", "cubic_cell_side_angstrom": 10.984, "positions_angstrom": {"Al": [[3.47, 9.65, 9.95], [2.68, 7.42, 6.47], [10.25, 6.35, 2.51], [5.45, 7.89, 8.41], [1.95, 9.1, 3.72], [5.44, 4.78, 5.53]], "Hf": [[8.88, 10.79, 1.22], [1.45, 4.45, 4.3], [4.47, 10.81, 6.7], [6.24, 5.35, 10.97], [6.1, 0.15, 9.87], [2.12, 0.9, 8.41], [5.59, 8.17, 5.21], [3.98, 2.91, 3.06], [0.19, 4.95, 10.32], [5.39, 3.27, 8.1], [0.82, 8.44, 0.62], [7.93, 9.12, 7.1], [3.57, 2.86, 10.68], [3.27, 6.19, 10.08], [6.81, 2.41, 1.69], [1.6, 0.54, 1.25], [0.15, 9.32, 8.16], [2.35, 4.46, 7.45], [7.82, 5.67, 7.8], [9.94, 3.1, 2.17], [10.25, 3.62, 6.62], [7.72, 8.14, 2.5], [9.16, 0.77, 7.79], [8.64, 3.07, 10.08]], "La": [[0.71, 0.88, 4.81], [3.76, 6.68, 2.77], [7.05, 1.71, 5.06], [4.81, 10.45, 2.27], [10.2, 7.65, 5.34], [8.68, 7.76, 10.2]], "O": [[8.85, 6.82, 3.47], [10.54, 3.15, 10.82], [5.59, 1.46, 3.08], [0.48, 6.2, 3.77], [4.55, 6.29, 0.65], [4.58, 4.59, 9.65], [2.87, 6.34, 8.06], [2.2, 4.32, 10.45], [3.33, 1.72, 1.46], [2.66, 0.44, 6.42], [6.68, 0.59, 0.85], [1.95, 8.07, 2.31], [7.63, 3.99, 0.66], [0.26, 0.58, 7.85], [9.22, 5.32, 9.63], [5.32, 10.27, 4.99], [6.43, 7.2, 7.0], [3.12, 8.21, 4.75], [2.4, 9.8, 0.42], [1.95, 9.91, 8.91], [6.54, 6.66, 9.38], [5.76, 8.32, 3.05], [9.81, 9.74, 6.55], [4.06, 8.02, 9.56], [5.09, 3.59, 1.22], [1.2, 3.33, 6.16], [10.63, 3.57, 4.06], [8.93, 7.47, 7.77], [2.85, 4.61, 2.84], [7.04, 4.1, 9.11], [9.53, 1.81, 5.91], [2.41, 2.48, 4.13], [4.89, 10.05, 0.01], [10.46, 4.96, 1.5], [8.46, 10.11, 2.96], [7.29, 6.69, 1.09], [9.42, 2.8, 8.22], [8.79, 1.82, 0.92], [1.53, 6.6, 0.0], [7.58, 8.54, 5.18], [10.97, 8.16, 9.76], [8.15, 2.72, 3.17], [0.44, 9.54, 4.4], [7.78, 9.27, 0.65], [4.31, 8.54, 6.95], [5.14, 6.28, 4.74], [4.29, 4.35, 6.78], [10.09, 7.72, 1.4], [7.55, 0.13, 6.79], [0.49, 4.56, 8.31], [1.08, 8.09, 6.86], [3.15, 2.73, 8.42], [9.27, 5.28, 6.4], [10.84, 10.34, 0.82], [5.41, 3.59, 4.3], [6.76, 4.25, 6.62], [2.04, 1.41, 10.39], [2.22, 5.71, 5.73], [5.27, 2.01, 9.84], [2.44, 10.69, 3.02], [0.21, 1.55, 2.35], [5.4, 1.62, 6.9], [7.88, 1.23, 9.42], [4.17, 10.91, 8.75], [9.19, 9.97, 8.9], [6.45, 9.4, 8.62]]}}, "density": {"method": "The volume that VASP's r²SCAN+rVV10 gave after the learned potential's quench.", "known_error": "It was 4% from the measured density (root mean square) in 45 oxide glasses and dense films.", "g_per_cm3": 7.94}, "thermal_conductivity": {"method": "Calculated by the harmonic theory of Allen and Feldman, in r²SCAN+rVV10 without spin, by our plane-wave PAW DFT code. That relaxed the cell's atoms again at its volume, to 0.003 eV/Å, and found its force constants by perturbation theory, at 500 eV and Γ. They were interpolated to 4×4×4 wavevectors, with the long-ranged forces of the Born charges. A mode's diffusivity sums its couplings to the others by the heat flux, and we gave that sum's delta function a Gaussian's standard deviation of 1.1 meV, which is four spacings of the lower half of the modes. The modes have Bose–Einstein statistics, and the structure is frozen at every temperature. Anharmonicity, the long free paths of sound waves, any electrons' heat and a film's interfaces are left out.", "known_error": "It usually reads low, and it failed its check on films. For about 55 bulk oxide glasses at room temperature, it gave a median 0.8 of the measured value, and 0.65 to 1.1 for eight in ten. About a quarter of those were measured as diffusivities, which we multiplied by our own heat capacities. For 19 oxide and nitride films the median was 0.8 too, but that range was 0.5 to 1.6, and it predicted the changes between one laboratory's films no better than assuming none. In–Zn and In–Ga–Zn oxides read 0.45 to 0.75, and no oxide of Hf or Zr could be checked. Other temperatures are nearly unchecked, and the cold values can be much lower still, as Si₃N₄'s was at 100 K.", "at_300_k_w_per_m_k": 0.786, "along_x_y_and_z_at_300_k_w_per_m_k": [0.775, 0.806, 0.778], "by_temperature_w_per_m_k": {"100 K": 0.39, "150 K": 0.535, "200 K": 0.646, "250 K": 0.728, "300 K": 0.786, "400 K": 0.86, "500 K": 0.901, "600 K": 0.925}}, "dielectric_response": {"method": "Perturbation theory in r²SCAN+rVV10 by our DFT code, on a shifted 2×2×2 mesh, with the ions' part from the harmonic modes at Γ. One soft mode can dominate that part in a cell.", "known_error": "These weren't themselves checked against measurements. In 356 oxide cells both constants were a median 2% above those of a method in VASP, whose static constant erred by about 25% against measured oxides. That one was 1.6 to 1.8 times too high for five of nine films with much La or Zr, and only 0.4 to 0.6 of the four highest measured constants, those of Nb₂O₅, SrTa₂O₆, LaLuO₃ and a bismuth borate.", "electronic_dielectric_constant": 4.05, "static_dielectric_constant": 18.8, "mean_born_charges_e": {"Al": 2.98, "Hf": 4.74, "La": 4.28, "O": -2.38}}, "run_times": ["r²SCAN+rVV10 relaxation, perturbation theory with a field and Allen–Feldman sums in our DFT code (102 atoms): 858 s on 16 vCPUs (AMD EPYC)."]}